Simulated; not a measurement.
{"formula": "Ba4AgGaS6", "space_group": "P2_1/c", "property": "refractive index and optical absorption", "method": {"name": "r²SCAN+rVV10 by independent particles, moved to HSE06's gap, without excitons, local fields, phonons or spin–orbit coupling", "program": "dft", "known_error": "In our tests on 54 crystals with direct gaps over 1.2 eV, it missed the refractive index measured below the gap by 3% on average, while Abbe numbers were about a quarter too high, and absorption near the edge was often only half the measured."}, "notes": ["The onsets share the error of HSE06's gap. In our tests on 80 compounds of Cu or Ag, HSE06 missed the measured gap by 0.35 eV on average, and was usually too narrow.", "The remaining notes are on the crystal's structure and ground state.", "r²SCAN+rVV10 puts Cu's and Ag's filled d levels too high, so such a compound's gap is typically 0.6 to 1.1 eV too narrow, and can close."], "structure": {"cell": {"a": 8.636, "b": 8.776, "c": 17.66, "beta": 104.19}, "sites": [["Ag", "4e", 0.0594, 0.1281, 0.3657], ["Ba", "4e", 0.098, 0.7486, 0.4593], ["Ba", "4e", 0.2192, 0.5804, 0.7125], ["Ba", "4e", 0.2573, 0.0798, 0.7871], ["Ba", "4e", 0.3946, 0.2389, 0.0428], ["Ga", "4e", 0.4446, 0.6271, 0.1349], ["S", "4e", 0.0154, 0.691, 0.2812], ["S", "4e", 0.0962, 0.1125, 0.9328], ["S", "4e", 0.2004, 0.5019, 0.1012], ["S", "4e", 0.3477, 0.0011, 0.3983], ["S", "4e", 0.4129, 0.6374, 0.5758], ["S", "4e", 0.4916, 0.1768, 0.2335]], "relaxed_in": "r²SCAN+rVV10", "starting_structure": "a guess, made by putting other elements into another crystal's structure, and relaxing or resizing it with learned potentials"}, "values": {"refractive_index_at_long_wavelengths": 2.26, "electronic_permittivity": 5.12, "refractive_index_at_589_nm": 2.37, "refractive_index_at_589_nm_by_polarisation": {"perpendicular to the ab plane": 2.35, "along b": 2.36, "along a": 2.41}, "birefringence_at_long_wavelengths": 0.044, "birefringence_at_589_nm": 0.06, "abbe_number": 15, "onset_of_direct_absorption_at_1_per_μm_eV": 3.09, "onset_above_band_gap_eV": 0.21, "onset_of_direct_absorption_at_10_per_μm_eV": 3.8, "direct_absorption_at_589_nm_per_μm": 0, "efficiency_of_an_ideal_solar_cell_0.5_μm_thick_by_direct_absorption_percent": 3.3}, "ground_state": {"method": "r²SCAN+rVV10", "program": "dft", "energy_above_hull_meV_per_atom": 0, "magnetic_order": "none"}, "notes_on_the_results": {"notes": ["Every transition is moved up by 0.64 eV, which makes the least direct gap 2.88 eV, as in HSE06. That is also its band gap.", "The transition across r²SCAN+rVV10's least direct gap, at Γ, is forbidden or nearly so: its Kane energy 2|p|²/m is under 0.01 eV. The first transition at that point whose mean Kane energy is 1 eV or more lies 0.56 eV higher.", "Some polarisation reaches 1 per μm at 3.06 eV, and at 3.31 eV all of them do, a spread of 0.25 eV. The first polarisation lies along b and the last at 11° from c, 90° apart. In between, the strongest absorption falls back to 2.0 per μm, at 3.19 eV.", "Up to 10 eV, the mean ε₂, smoothed by 0.1 eV, has a peak of 8.3 at 7.3 eV.", "Sunlight (AM1.5G) offers 2.5 mA/cm² above the band gap of 2.88 eV, of which a film 500 nm thick on a mirror, with no reflection at its front, absorbs 1.4. With only the radiative loss of a perfect absorber with that gap, a film's efficiency would be 3.3%."]}, "run_times": {"this_property": ["HSE06 single point with band energies (48 atoms, 4 k-points, bands at 6 k-points): 68 s on 32 vCPUs (AMD EPYC).", "r²SCAN+rVV10 single point with independent-particle optics (48 atoms, 18 k-points, 527 bands, k·p interpolation between the k-points): 2.1 min on 16 vCPUs (AMD EPYC).", "r²SCAN+rVV10 single point with independent-particle optics (48 atoms, 18 k-points, 1 k-point for the optics, 165 empty bands): 88 s on 16 vCPUs (AMD EPYC).", "Together these used 94 vCPU-minutes."]}}